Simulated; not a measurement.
{"formula": "C17H13N3O6", "space_group": "P-1", "property": "electric field gradients and quadrupole couplings", "method": {"name": "r²SCAN+rVV10", "program": "dft", "known_error": "In our tests on 74 crystals, 83 quadrupole couplings of various elements lay typically 10% from the measured ones, and within 25% four times in five, though small ones can be far off."}, "notes": ["The gradients are for atoms at rest. Vzz is the tensor's principal value of largest size. A coupling is the size of eQVzz/h, for the isotope's tabulated quadrupole moment Q (Stone, IAEA, INDC(NDS)-0833, 2021). A site's number counts its element's sites in the structure's order.", "Our tests had no ²H, and no ¹⁴N in a molecule. Where water or a CH₃, NH₃ or NH₄ group turns, a measured coupling is an average, and can be far smaller."], "caution": "Some of these results are doubtful; see the notes after them.", "values": {"sites": {"C1": {"Vzz_1e21_V_per_m2": 1.67, "asymmetry": 0.38}, "C2": {"Vzz_1e21_V_per_m2": 2.95, "asymmetry": 0.28}, "C3": {"Vzz_1e21_V_per_m2": 2.84, "asymmetry": 0.09}, "C4": {"Vzz_1e21_V_per_m2": 3.06, "asymmetry": 0.14}, "C5": {"Vzz_1e21_V_per_m2": 2.57, "asymmetry": 0.95}, "C6": {"Vzz_1e21_V_per_m2": 3.41, "asymmetry": 0.22}, "C7": {"Vzz_1e21_V_per_m2": 2.96, "asymmetry": 0.25}, "C8": {"Vzz_1e21_V_per_m2": 3.15, "asymmetry": 0.13}, "C9": {"Vzz_1e21_V_per_m2": 3.78, "asymmetry": 0.34}, "C10": {"Vzz_1e21_V_per_m2": 2.5, "asymmetry": 0.98}, "C11": {"Vzz_1e21_V_per_m2": 2.92, "asymmetry": 0.27}, "C12": {"Vzz_1e21_V_per_m2": -2.67, "asymmetry": 0.76}, "C13": {"Vzz_1e21_V_per_m2": 3.74, "asymmetry": 0.29}, "C14": {"Vzz_1e21_V_per_m2": 2.85, "asymmetry": 0.29}, "C15": {"Vzz_1e21_V_per_m2": 3.21, "asymmetry": 0.13}, "C16": {"Vzz_1e21_V_per_m2": 2.86, "asymmetry": 0.08}, "C17": {"Vzz_1e21_V_per_m2": 3.07, "asymmetry": 0.16}, "H1": {"Vzz_1e21_V_per_m2": 2.82, "asymmetry": 0.06, "isotope": "2H", "quadrupole_coupling_size_MHz": 0.195, "highest_NQR_line_MHz": 0.149}, "H2": {"Vzz_1e21_V_per_m2": 2.77, "asymmetry": 0.03, "isotope": "2H", "quadrupole_coupling_size_MHz": 0.192, "highest_NQR_line_MHz": 0.145}, "H3": {"Vzz_1e21_V_per_m2": 2.89, "asymmetry": 0.06, "isotope": "2H", "quadrupole_coupling_size_MHz": 0.2, "highest_NQR_line_MHz": 0.153}, "H4": {"Vzz_1e21_V_per_m2": 2.77, "asymmetry": 0.06, "isotope": "2H", "quadrupole_coupling_size_MHz": 0.191, "highest_NQR_line_MHz": 0.147}, "H5": {"Vzz_1e21_V_per_m2": 2.89, "asymmetry": 0.07, "isotope": "2H", "quadrupole_coupling_size_MHz": 0.2, "highest_NQR_line_MHz": 0.153}, "H6": {"Vzz_1e21_V_per_m2": 2.71, "asymmetry": 0.04, "isotope": "2H", "quadrupole_coupling_size_MHz": 0.187, "highest_NQR_line_MHz": 0.142}, "H7": {"Vzz_1e21_V_per_m2": 2.87, "asymmetry": 0.06, "isotope": "2H", "quadrupole_coupling_size_MHz": 0.198, "highest_NQR_line_MHz": 0.152}, "H8": {"Vzz_1e21_V_per_m2": 2.86, "asymmetry": 0.06, "isotope": "2H", "quadrupole_coupling_size_MHz": 0.198, "highest_NQR_line_MHz": 0.151}, "H9": {"Vzz_1e21_V_per_m2": 2.86, "asymmetry": 0.07, "isotope": "2H", "quadrupole_coupling_size_MHz": 0.198, "highest_NQR_line_MHz": 0.152}, "H10": {"Vzz_1e21_V_per_m2": 2.88, "asymmetry": 0.05, "isotope": "2H", "quadrupole_coupling_size_MHz": 0.199, "highest_NQR_line_MHz": 0.152}, "H11": {"Vzz_1e21_V_per_m2": 2.86, "asymmetry": 0.05, "isotope": "2H", "quadrupole_coupling_size_MHz": 0.198, "highest_NQR_line_MHz": 0.15}, "H12": {"Vzz_1e21_V_per_m2": 2.9, "asymmetry": 0.06, "isotope": "2H", "quadrupole_coupling_size_MHz": 0.201, "highest_NQR_line_MHz": 0.153}, "H13": {"Vzz_1e21_V_per_m2": 2.79, "asymmetry": 0.04, "isotope": "2H", "quadrupole_coupling_size_MHz": 0.193, "highest_NQR_line_MHz": 0.146}, "O1": {"Vzz_1e21_V_per_m2": -22.5, "asymmetry": 0.61, "isotope": "17O", "quadrupole_coupling_size_MHz": 13.9, "highest_NQR_line_MHz": 3.93}, "O2": {"Vzz_1e21_V_per_m2": -22.5, "asymmetry": 0.59, "isotope": "17O", "quadrupole_coupling_size_MHz": 13.9, "highest_NQR_line_MHz": 3.95}, "O3": {"Vzz_1e21_V_per_m2": -22.7, "asymmetry": 0.6, "isotope": "17O", "quadrupole_coupling_size_MHz": 14.0, "highest_NQR_line_MHz": 3.97}, "O4": {"Vzz_1e21_V_per_m2": -22.2, "asymmetry": 0.65, "isotope": "17O", "quadrupole_coupling_size_MHz": 13.7, "highest_NQR_line_MHz": 3.85}, "O5": {"Vzz_1e21_V_per_m2": -22.0, "asymmetry": 0.69, "isotope": "17O", "quadrupole_coupling_size_MHz": 13.6, "highest_NQR_line_MHz": 3.79}, "O6": {"Vzz_1e21_V_per_m2": -22.6, "asymmetry": 0.59, "isotope": "17O", "quadrupole_coupling_size_MHz": 14.0, "highest_NQR_line_MHz": 3.95}, "N1": {"Vzz_1e21_V_per_m2": -2.25, "asymmetry": 0.22, "Vzz_axis": "at 63° to its shortest bond (to O)", "isotope": "14N", "quadrupole_coupling_size_MHz": 1.11, "highest_NQR_line_MHz": 0.897}, "N2": {"Vzz_1e21_V_per_m2": -2.11, "asymmetry": 0.23, "Vzz_axis": "at 62° to its shortest bond (to O)", "isotope": "14N", "quadrupole_coupling_size_MHz": 1.04, "highest_NQR_line_MHz": 0.842}, "N3": {"Vzz_1e21_V_per_m2": -2.07, "asymmetry": 0.05, "Vzz_axis": "at 61° to its shortest bond (to O)", "isotope": "14N", "quadrupole_coupling_size_MHz": 1.02, "highest_NQR_line_MHz": 0.78}}}, "structure": {"cell": {"a": 8.558, "b": 9.644, "c": 9.979, "alpha": 93.44, "beta": 111.66, "gamma": 96.66}, "sites": [["C", "2i", 0.0144, 0.2759, 0.0944], ["C", "2i", 0.0353, 0.3616, 0.6268], ["C", "2i", 0.0585, 0.4516, 0.5267], ["C", "2i", 0.0964, 0.6321, 0.3265], ["C", "2i", 0.1024, 0.8256, 0.7274], ["C", "2i", 0.1135, 0.7378, 0.8362], ["C", "2i", 0.193, 0.4481, 0.4771], ["C", "2i", 0.2113, 0.536, 0.3788], ["C", "2i", 0.2106, 0.8371, 0.653], ["C", "2i", 0.2466, 0.6573, 0.8641], ["C", "2i", 0.3408, 0.0067, 0.0864], ["C", "2i", 0.3427, 0.7586, 0.6924], ["C", "2i", 0.3612, 0.666, 0.7957], ["C", "2i", 0.3755, 0.125, 0.8835], ["C", "2i", 0.3956, 0.9188, 0.1923], ["C", "2i", 0.4275, 0.0336, 0.9923], ["C", "2i", 0.4613, 0.1475, 0.7925], ["H", "2i", 0.0367, 0.3827, 0.0691], ["H", "2i", 0.0314, 0.7942, 1.0068], ["H", "2i", 0.1133, 0.7017, 0.2501], ["H", "2i", 0.1351, 0.2493, 0.1658], ["H", "2i", 0.1234, 0.2873, 0.6657], ["H", "2i", 0.1952, 0.907, 0.5697], ["H", "2i", 0.2298, 0.0567, 0.0735], ["H", "2i", 0.2808, 0.3733, 0.5159], ["H", "2i", 0.2666, 0.1769, 0.8739], ["H", "2i", 0.3136, 0.5311, 0.3402], ["H", "2i", 0.3299, 0.9013, 0.2654], ["H", "2i", 0.4199, 0.2161, 0.7079], ["H", "2i", 0.4636, 0.6036, 0.8245], ["O", "2i", 0.0479, 0.0123, 0.216], ["O", "2i", 0.1121, 0.0833, 0.4431], ["O", "2i", 0.2421, 0.5865, 0.0796], ["O", "2i", 0.3248, 0.4485, 0.9479], ["O", "2i", 0.4146, 0.2923, 0.336], ["O", "2i", 0.437, 0.8461, 0.5218], ["N", "2i", 0.0305, 0.084, 0.3136], ["N", "2i", 0.2722, 0.5566, 0.9715], ["N", "2i", 0.4638, 0.7721, 0.6205]], "relaxed_in": "r²SCAN+rVV10", "starting_structure": "a measured one from the Crystallography Open Database"}, "ground_state": {"method": "r²SCAN+rVV10", "program": "dft", "energy_above_hull_meV_per_atom": 472, "magnetic_order": "none"}, "notes_on_the_results": {"notes": ["By Löwdin's projections, N1's p orbital along the axis of Vzz holds 1.13 electrons, and the two across it 1.06 each on average; N2's p orbital along the axis of Vzz holds 1.13 electrons, and the two across it 1.06 each on average; N3's p orbital along the axis of Vzz holds 1.12 electrons, and the two across it 1.06 each on average. These counts move charge from anions to cations, so they compare only between sites with like neighbours, and to about 0.03 electron. In our tests an imbalance of under 0.2 electron followed the gradient poorly.", "Where the asymmetry is near 1, Vzz's sign and axis say little.", "The remaining notes are on the crystal's structure and ground state.", "In our tests on crystals of molecules, so narrow a gap in r²SCAN+rVV10 was typically 25 to 40% narrower than HSE06's, which may itself be too narrow."]}, "run_times": {"this_property": ["r²SCAN+rVV10 single point with electric field gradients (78 atoms, 64 k-points): 86 s on 16 vCPUs (Intel Xeon).", "r²SCAN+rVV10 single point (78 atoms, 64 k-points): 87 s on 16 vCPUs (Intel Xeon).", "Together these used 46 vCPU-minutes."]}}